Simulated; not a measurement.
{"formula": "MnSe", "space_group": "P4/nmm", "property": "Bader charges", "method": {"name": "r²SCAN+rVV10, with Bader's analysis of the density", "program": "our DFT code", "known_error": "In our tests on over 100 crystals, our DFT code's and VASP's mean charges of an element differed by 0.01 e in the median, and by about 0.3 e at most, in perchlorates, where our DFT code's match a calculation with all the electrons."}, "notes": ["A Bader charge is not an oxidation state: in a salt it's usually smaller, and in an alloy it also counts how the atoms share the space.", "Our own script averages the atoms' charges, and gives any maximum of the density on a bond between two like atoms of a non-metal or metalloid to those atoms.", "The remaining notes are on the crystal's structure and ground state.", "Without a U, the gap in r²SCAN+rVV10 of a compound with moments on an open d shell can be several times too narrow.", "r²SCAN+rVV10 can choose the wrong magnetic order, or give one to a crystal that really has none."], "caution": "The crystal's structure or ground state is in some doubt; see the notes after the results.", "structure": {"origin_choice": 2, "cell": {"a": 4.218, "c": 5.204}, "sites": [["Mn", "2a", 0.75, 0.25, 0], ["Se", "2c", 0.25, 0.25, 0.2668]], "relaxed_in": "r²SCAN+rVV10", "starting_structure": "a calculated one from the Materials Project"}, "values": {"mean_charges_e": {"Mn": 1.02, "Se": -1.02}, "mean_basin_volumes_Å3": {"Mn": 14.0, "Se": 32.3}}, "ground_state": {"method": "r²SCAN+rVV10", "program": "our DFT code", "energy_above_hull_meV_per_atom": 53, "magnetic_order": "antiferromagnetic"}, "notes_on_the_results": {"notes": ["The remaining notes are on the crystal's structure and ground state.", "The crystal's relaxation moved far from the starting structure.", "The crystal lies 53 meV per atom above another structure of this formula, one from the Materials Project in space group P6_3/mmc."]}, "run_times": {"this_property": ["Our DFT code, r²SCAN+rVV10 single point with Bader charges (4 atoms, 512 k-points, spin-polarised): 29 s on 4 vCPUs (AMD EPYC)."]}}